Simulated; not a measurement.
{"formula": "V2CrPt8", "space_group": "C2/m", "property": "magnetic ground state among collinear orders", "method": {"name": "r²SCAN", "program": "dft", "known_error": "On metals of V to Ni other than oxides and halides in our tests, it told rightly whether a magnet has a net moment or is an antiferromagnet in 82 of 96, made strong magnets' net moments 14% too large on average, and gave moments to 13 of 22 that have no magnetic order. Its competing phases and elements may have used any of our builds. Put on one zero, their energies agreed within 0.13 meV per atom in nine of ten, but about one magnetic run in fifty ended in another state."}, "notes": ["The moments are spins alone, and a site's is that within a sphere whose radius is about 0.4 of its atom's shortest bond.", "A label such as Pt2 counts that element's sites, in the structure's order.", "The values with spin–orbit coupling rest on a further run, with no atom moved and the spins started along c. All the others leave it out.", "r²SCAN puts the magnetic metals Cr, Fe and Co too low in energy beside many of their compounds, so one that has been made can seem unstable, most of all where that element is among its competing phases.", "Plain r²SCAN's moments in the antiferromagnetic metals that we tested were about right where the measured ones are large, but 1 to 2 μB too high where those are about 2 μB or less. Plain r²SCAN also gives moments, small or large, to many metals that have no magnetic order."], "caution": "Some of these results are doubtful; see the notes after them.", "values": {"magnetic_order": "antiferromagnetic", "kind_of_order_is_decided_in_this_method": true, "net_moment_μB_per_formula_unit": 0.0, "site_moments_μB": {"V": [1.12, -1.12], "Cr": [3.16, -3.16], "Pt2": [0.04, -0.04], "Pt3": [0.05, -0.05]}, "with_spin_orbit": {"sizes_of_spin_moments_μB": {"V": 1.07, "Cr": 3.15}}, "without_it_on_the_same_k_points": {"sizes_of_spin_moments_μB": {"V": 1.1, "Cr": 3.16}}, "list_of_orders": [{"order": "the ground state's order (spins opposed in all of the V–V pairs at 2.91 Å, none of the Cr–V pairs at 3.87 Å, all of the V–V pairs at 4.65 Å and none at 6.01 Å)", "energy_meV_per_magnetic_atom": -2.8}, {"order": "Cr opposed to V (spins opposed in none of the V–V pairs at 2.91 Å, all of the Cr–V pairs at 3.87 Å, none of the V–V pairs at 4.65 Å and none at 6.01 Å)", "energy_meV_per_magnetic_atom": 0}, {"order": "spins opposed in none of the V–V pairs at 2.91 Å, none of the Cr–V pairs at 3.87 Å, all of the V–V pairs at 4.65 Å and all at 6.01 Å", "energy_meV_per_magnetic_atom": 5.2}]}, "structure": {"cell": {"a": 14.002, "b": 3.882, "c": 6.235, "beta": 106.38}, "sites": [["V", "4i", 0.2776, 0, 0.3482], ["Cr", "2a", 0, 0, 0], ["Pt", "4i", 0.1008, 0, 0.4556], ["Pt", "4i", 0.1811, 0, 0.9146], ["Pt", "4i", 0.3563, 0, 0.8003], ["Pt", "4i", 0.4545, 0, 0.2704]], "relaxed_in": "r²SCAN", "starting_structure": "a calculated one from the Alexandria database"}, "ground_state": {"method": "r²SCAN", "program": "dft", "energy_above_hull_meV_per_atom": 42}, "notes_on_the_results": {"notes": ["By their coarse meshes of k-points, the list's energies can be several meV off.", "Spins are opposed in all of the V–V pairs at 2.96 Å and in none of the Cr–V pairs at 3.88 Å. The spins form alternating (010) layers, 1.9 Å apart.", "This is the lowest state found from 12 collinear starts. The list's distances and energies, per V or Cr atom, are from rougher runs with fewer k-points, on the structure relaxed from parallel spins. With the two compared states relaxed and with the full k-points, this state lies 8.3 meV per V or Cr atom below the state whose large Cr spins are parallel. The list leaves out further states, from +10.6 up."]}}